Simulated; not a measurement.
{"material": "amorphous SiO₂/largely crystalline HfO₂ with an oxide layer of 50% Al and 50% Lu", "family": "dipole layers between amorphous silica and largely crystalline hafnia", "design": {"dopant": "Al", "codopant": "Lu", "share": 50}, "added_cations_1e14_per_cm2": {"Al": 3.63, "Lu": 3.63}, "method": "Learned potentials made this structure. NEP89 quenched the two films, and PET-MAD relaxed them, and then, with every mass set to 25 u, melted the middle of the stack at 5000 K, held it at 3200 K for 4.5 ps, cooled it to 1400 K in 9 ps and then to 100 K, and relaxed it. r²SCAN at 500 eV (PAW, Γ point, dipole correction) then relaxed it for up to 12 steps, towards 0.12 eV/Å. Atoms tagged 0 stayed where the potentials put them, and those tagged 2 moved as one body. The undoped stacks' and crystalline oxides' values were calculated beforehand in the DFT code, with the same PAW files. A threshold shift is the vacuum step of a blank, which is the same stack with a layer of HfO₂, less this stack's.", "check_against_measurements": "This method missed its check: for six elements, differences between mean shifts were 0.32 V off, where 0.25 was allowed and predicting no change gives 0.44. That supports a large change's direction, and not its size. The other quantities are unchecked. Measured with Al alone, in other stacks: +40 mV for each 10¹⁴/cm² (Suarez-Segovia et al., IEEE Electron Device Letters), and +0.12 V for 0.56 nm of its oxide (Zheng et al., IEEE Transactions on Electron Devices, 2022). No measured shift was compared for Lu.", "limits": "There is no silicon channel, gate metal or fixed charge, and the layer was put at the interface by hand. The potentials have no explicit long-range electrostatics. PET-MAD's energies favour large dipoles more than r²SCAN's do, so it probably exaggerates differences between layers. The slab's free faces can set its gap. The melt's height is fixed by an assumed volume for each oxide, which the added thickness mostly repeats.", "note": "This is one small glass. Its step scatters from glass to glass by 0.6 to 1.2 V, depending on the layer, so only the mean of many is a prediction. A state's shares are as the DFT code divides it among the atoms, and another division would give other shares.", "zero_of_the_shifts": "The blank only adds HfO₂ to HfO₂, which should shift nothing, yet its vacuum step lies 0.26 ± 0.05 V from that of the stack with no layer, for an unknown cause. So the zero of these shifts is unsure by about that much, and those from the blank were mostly more negative than the measured ones. This layer's mean shift is negative from the blank and positive from the stack with no layer, so the calculation doesn't show which way it moves a threshold.", "threshold_shift_of_all_cells_V": {"mean": -0.135, "standard_error": 0.084, "cells": 128, "mean_from_the_stack_with_no_layer": 0.13}, "r2SCAN": {"vacuum_step_hafnia_less_silica_eV": -0.631, "slab_gap_eV": 4.243, "highest_filled_state_shares": {"Si": 0.0, "O": 0.94, "Hf": 0.03, "Al": 0.0, "Lu": 0.03}, "lowest_empty_state_shares": {"Si": 0.08, "O": 0.57, "Hf": 0.25, "Al": 0.02, "Lu": 0.09}, "threshold_shift_V": -0.221, "largest_force_left_eV_per_angstrom": 0.067, "dopants": {"Al": {"effective_coordination_number": 3.97, "oxygen_bond_angstrom": 1.784, "share_of_its_oxygens_on_Si": 0.42, "share_of_its_oxygens_on_Hf": 0.42}, "Lu": {"effective_coordination_number": 5.31, "oxygen_bond_angstrom": 2.213, "share_of_its_oxygens_on_Si": 0.59, "share_of_its_oxygens_on_Hf": 0.53}}, "Si_O_Si_bridges": 39, "oxygens_on_one_Si": 18, "O_O_bonds": 0}, "structure_from_the_learned_potentials": {"cell_angstrom": [10.5, 10.5, 29.0], "elements": "Si O Si O O O O O O Si O O O O Si Si O Si O Si O O O O Si O Si Si O O Si O O Si Si Si O O O Si O Si O O O Si Si Si Si O O O O O O O O O O O Si Si O O Si O O Si O O O O O O O Hf Hf O O Hf O O O Hf O O Hf O Hf O O Hf O Hf O O Hf Hf O O Hf O O Hf O O O O Hf Hf Hf O O O O O Hf O Hf O O O O O O O O Hf Hf O O O Hf Hf Hf O O O O O O Hf Hf O O O Al O O O Lu Lu O O Al O Al Lu O Al O O Lu O", "tags": "00010100001101010001111001111001111101100101001000011001000111011110001111212111112121212121211111221211212122221112212222211211122122121222122211111111111111111111", "positions_angstrom": [[9.522, 5.212, 6.562], [1.116, 10.161, 7.773], [8.882, 2.516, 6.555], [1.692, 8.296, 9.602], [2.77, 6.05, 5.73], [5.202, 10.217, 12.172], [8.828, 3.955, 5.778], [6.67, 3.954, 9.128], [2.35, 8.626, 5.848], [1.227, 9.735, 6.183], [2.715, 4.479, 14.289], [0.552, 2.664, 12.231], [7.623, 1.512, 6.288], [4.234, 8.325, 10.189], [9.323, 7.994, 6.502], [3.34, 4.426, 9.322], [2.025, 3.406, 5.467], [4.542, 7.228, 9.013], [2.175, 1.933, 7.518], [2.811, 9.221, 10.318], [7.121, 0.719, 13.384], [1.032, 1.79, 9.869], [3.071, 2.424, 11.837], [5.944, 7.46, 8.194], [6.15, 8.318, 6.814], [2.59, 9.11, 11.909], [8.692, 6.62, 10.766], [0.114, 8.144, 9.45], [2.871, 0.126, 9.529], [8.635, 5.38, 7.93], [1.447, 2.0, 6.061], [7.934, 7.92, 9.946], [6.182, 2.016, 11.048], [7.113, 7.098, 13.325], [0.478, 1.683, 13.548], [1.692, 2.749, 11.057], [1.71, 0.561, 5.34], [4.292, 3.161, 9.572], [7.086, 6.104, 14.579], [3.375, 7.465, 6.298], [9.518, 6.581, 5.72], [6.519, 0.62, 11.857], [7.717, 8.217, 6.394], [7.2, 8.672, 13.972], [3.365, 7.484, 7.923], [2.111, 4.739, 6.443], [5.025, 5.141, 17.813], [8.258, 4.146, 8.905], [6.875, 0.624, 7.454], [3.033, 4.495, 7.739], [9.944, 7.774, 8.008], [7.59, 10.357, 10.908], [0.18, 0.088, 13.216], [5.924, 9.937, 6.906], [8.842, 2.826, 8.153], [9.915, 9.547, 9.926], [4.935, 7.755, 5.843], [0.576, 4.932, 6.942], [10.242, 9.147, 5.814], [10.258, 6.952, 10.476], [8.299, 9.543, 9.731], [5.805, 2.644, 9.593], [5.98, 1.523, 8.447], [5.898, 6.885, 12.295], [1.604, 5.636, 14.381], [8.549, 5.019, 10.323], [8.447, 6.857, 12.352], [1.67, 0.915, 8.67], [10.326, 1.927, 6.183], [8.086, 10.448, 8.3], [2.024, 4.174, 10.257], [5.243, 4.524, 16.351], [4.883, 1.202, 19.989], [1.207, 0.38, 16.902], [1.398, 4.707, 23.656], [8.225, 0.112, 18.32], [8.403, 6.152, 22.126], [7.948, 1.033, 20.06], [4.887, 3.862, 18.954], [6.647, 2.63, 19.584], [10.136, 8.494, 15.103], [1.774, 0.983, 19.937], [6.646, 2.317, 21.65], [10.343, 7.324, 19.394], [1.391, 2.264, 23.593], [8.48, 6.62, 19.969], [3.146, 3.56, 23.232], [0.121, 5.147, 14.854], [6.648, 3.567, 23.236], [4.374, 1.213, 14.484], [4.901, 9.958, 23.652], [5.446, 9.9, 14.157], [10.144, 7.559, 21.635], [2.97, 7.412, 19.505], [9.532, 9.09, 18.685], [6.571, 1.412, 17.96], [6.678, 7.356, 19.492], [5.007, 0.042, 18.197], [6.651, 10.286, 21.839], [8.403, 9.964, 23.65], [0.925, 10.116, 18.666], [3.151, 5.031, 21.84], [4.438, 8.139, 14.23], [10.162, 2.973, 19.235], [10.147, 10.286, 21.828], [1.375, 8.698, 20.059], [3.145, 2.31, 21.644], [9.867, 6.315, 17.289], [4.901, 0.901, 22.13], [10.15, 8.813, 23.218], [1.398, 0.898, 22.117], [10.139, 2.313, 21.638], [4.852, 9.915, 16.25], [1.863, 1.857, 14.413], [9.986, 1.116, 18.688], [8.399, 2.271, 23.602], [4.901, 6.149, 22.129], [3.749, 6.222, 17.817], [3.152, 8.812, 23.222], [6.661, 7.565, 21.644], [3.154, 7.558, 21.64], [3.152, 10.282, 21.832], [4.895, 4.71, 23.66], [1.286, 8.082, 17.728], [1.396, 6.161, 19.959], [1.4, 7.516, 23.588], [3.722, 8.991, 18.458], [3.118, 2.458, 19.473], [2.801, 0.733, 15.849], [8.41, 7.521, 23.6], [6.65, 5.037, 21.846], [4.858, 6.734, 20.106], [8.398, 0.905, 22.124], [1.4, 6.144, 22.122], [3.824, 2.95, 13.61], [4.893, 2.267, 23.606], [6.651, 9.218, 18.654], [4.906, 7.517, 23.598], [8.4, 4.715, 23.657], [10.149, 5.031, 21.836], [9.98, 3.344, 17.17], [6.656, 8.814, 23.228], [10.146, 3.561, 23.228], [1.401, 9.958, 23.643], [6.385, 6.008, 18.113], [4.173, 5.804, 9.747], [8.975, 2.379, 16.002], [8.495, 0.682, 16.343], [1.861, 6.803, 15.544], [1.865, 6.613, 13.066], [3.919, 7.316, 12.355], [3.566, 7.969, 16.292], [8.054, 3.905, 15.736], [1.55, 3.584, 19.235], [9.56, 4.88, 16.261], [3.567, 1.452, 17.703], [0.365, 7.462, 16.342], [1.235, 8.713, 13.613], [8.299, 3.673, 19.455], [6.464, 4.544, 15.06], [9.68, 1.978, 14.458], [2.444, 9.45, 15.125], [8.855, 10.174, 14.431], [5.568, 3.754, 13.766]]}, "structure_after_r2SCAN": {"cell_angstrom": [10.5, 10.5, 29.0], "elements": "Si O Si O O O O O O Si O O O O Si Si O Si O Si O O O O Si O Si Si O O Si O O Si Si Si O O O Si O Si O O O Si Si Si Si O O O O O O O O O O O Si Si O O Si O O Si O O O O O O O Hf Hf O O Hf O O O Hf O O Hf O Hf O O Hf O Hf O O Hf Hf O O Hf O O Hf O O O O Hf Hf Hf O O O O O Hf O Hf O O O O O O O O Hf Hf O O O Hf Hf Hf O O O O O O Hf Hf O O O Al O O O Lu Lu O O Al O Al Lu O Al O O Lu O", "tags": "00010100001101010001111001111001111101100101001000011001000111011110001111212111112121212121211111221211212122221112212222211211122122121222122211111111111111111111", "positions_angstrom": [[9.522, 5.212, 6.562], [1.116, 10.161, 7.773], [8.882, 2.516, 6.555], [1.689, 8.326, 9.57], [2.77, 6.05, 5.73], [5.082, 10.263, 11.979], [8.828, 3.955, 5.778], [6.67, 3.954, 9.128], [2.35, 8.626, 5.848], [1.227, 9.735, 6.183], [2.528, 4.57, 14.034], [0.366, 2.785, 12.054], [7.623, 1.512, 6.288], [4.231, 8.355, 10.141], [9.323, 7.994, 6.502], [3.318, 4.441, 9.313], [2.025, 3.406, 5.467], [4.542, 7.228, 9.013], [2.175, 1.933, 7.518], [2.824, 9.246, 10.282], [6.926, 0.765, 13.307], [0.938, 1.801, 9.789], [2.916, 2.417, 11.706], [5.944, 7.46, 8.194], [6.15, 8.318, 6.814], [2.576, 9.104, 11.854], [8.675, 6.635, 10.73], [0.11, 8.167, 9.442], [2.876, 0.167, 9.525], [8.635, 5.38, 7.93], [1.447, 2.0, 6.061], [7.935, 7.934, 9.895], [6.174, 2.061, 11.002], [6.984, 7.167, 13.172], [0.278, 1.755, 13.327], [1.556, 2.806, 10.943], [1.71, 0.561, 5.34], [4.271, 3.181, 9.548], [6.901, 6.181, 14.427], [3.375, 7.465, 6.298], [9.518, 6.581, 5.72], [6.424, 0.644, 11.76], [7.717, 8.217, 6.394], [7.025, 8.736, 13.79], [3.365, 7.484, 7.923], [2.111, 4.739, 6.443], [4.693, 5.206, 17.459], [8.258, 4.146, 8.905], [6.875, 0.624, 7.454], [3.033, 4.495, 7.739], [9.944, 7.774, 8.008], [7.56, 10.363, 10.896], [0.024, 0.165, 12.959], [5.924, 9.937, 6.906], [8.842, 2.826, 8.153], [9.909, 9.564, 9.933], [4.935, 7.755, 5.843], [0.576, 4.932, 6.942], [10.242, 9.147, 5.814], [10.248, 6.984, 10.477], [8.291, 9.555, 9.725], [5.782, 2.668, 9.562], [5.98, 1.523, 8.447], [5.825, 6.936, 12.083], [1.356, 5.67, 14.099], [8.56, 5.027, 10.312], [8.383, 6.914, 12.299], [1.67, 0.915, 8.67], [10.326, 1.927, 6.183], [8.086, 10.448, 8.3], [1.951, 4.222, 10.171], [4.951, 4.54, 16.018], [4.543, 1.32, 19.651], [0.892, 0.377, 16.516], [1.034, 4.837, 23.294], [7.896, 0.178, 17.997], [8.039, 6.282, 21.764], [7.62, 1.14, 19.713], [4.561, 3.952, 18.608], [6.33, 2.736, 19.221], [9.907, 8.535, 14.824], [1.406, 1.114, 19.577], [6.282, 2.446, 21.288], [9.978, 7.412, 19.057], [1.028, 2.394, 23.231], [8.11, 6.724, 19.616], [2.783, 3.689, 22.87], [-0.12, 5.161, 14.552], [6.284, 3.696, 22.874], [4.174, 1.266, 14.259], [4.537, 10.088, 23.291], [5.243, 9.937, 13.973], [9.781, 7.689, 21.273], [2.602, 7.49, 19.15], [9.222, 9.152, 18.264], [6.244, 1.487, 17.626], [6.31, 7.438, 19.136], [4.685, 0.131, 17.923], [6.287, 10.416, 21.477], [8.04, 10.094, 23.288], [0.599, 10.199, 18.313], [2.787, 5.16, 21.479], [4.329, 8.095, 14.071], [9.853, 3.024, 18.924], [9.784, 10.415, 21.467], [1.008, 8.798, 19.722], [2.782, 2.439, 21.283], [9.583, 6.366, 16.963], [4.537, 1.031, 21.768], [9.787, 8.943, 22.857], [1.035, 1.028, 21.756], [9.776, 2.443, 21.277], [4.57, 9.974, 15.994], [1.645, 1.963, 14.201], [9.656, 1.178, 18.341], [8.035, 2.401, 23.24], [4.537, 6.278, 21.767], [3.408, 6.259, 17.461], [2.788, 8.941, 22.861], [6.297, 7.694, 21.282], [2.791, 7.688, 21.278], [2.789, 10.412, 21.47], [4.531, 4.84, 23.299], [1.041, 8.12, 17.418], [1.027, 6.256, 19.614], [1.037, 7.646, 23.226], [3.411, 9.075, 18.165], [2.772, 2.572, 19.123], [2.538, 0.757, 15.554], [8.047, 7.65, 23.239], [6.286, 5.167, 21.485], [4.499, 6.803, 19.744], [8.035, 1.035, 21.762], [1.036, 6.274, 21.76], [3.653, 3.019, 13.445], [4.53, 2.396, 23.244], [6.324, 9.303, 18.347], [4.542, 7.647, 23.237], [8.036, 4.844, 23.295], [9.786, 5.161, 21.474], [9.71, 3.398, 16.857], [6.292, 8.944, 22.867], [9.782, 3.69, 22.866], [1.038, 10.088, 23.281], [6.029, 6.115, 17.733], [4.144, 5.817, 9.757], [8.701, 2.428, 15.716], [8.195, 0.747, 16.053], [1.595, 6.858, 15.241], [1.636, 6.625, 12.783], [3.801, 7.217, 12.248], [3.305, 8.02, 16.015], [7.789, 3.938, 15.433], [1.218, 3.698, 18.877], [9.293, 4.924, 15.944], [3.227, 1.522, 17.384], [0.112, 7.496, 16.051], [0.999, 8.718, 13.324], [7.987, 3.756, 19.07], [6.235, 4.612, 14.787], [9.461, 2.016, 14.209], [2.256, 9.482, 14.774], [8.687, 10.23, 14.208], [5.37, 3.875, 13.444]]}, "run_times": ["melt and quench of 2 cells with the learned potential PET-MAD, 64 runs (164 atoms): 1,995 to 9,779 s each on 4 vCPUs (AMD EPYC, Intel Xeon).", "r²SCAN relaxation, 128 runs (164 atoms): 112 to 1,323 s each on 16 vCPUs (AMD EPYC, Intel Xeon).", "HSE06 single point, 4 runs (164 atoms): 465 to 847 s each on 16 vCPUs (AMD EPYC, Intel Xeon)."]}